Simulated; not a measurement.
{"formula": "LiCd2CrF8", "space_group": "Cmmm", "property": "magnetic ground state among collinear orders", "method": {"name": "r²SCAN+U (U = 1 eV on Cr)", "program": "dft", "known_error": "On oxides and halides with a U in our tests, it told rightly whether a magnet has a net moment or is an antiferromagnet in 158 of 184, missed measured ordered moments by 0.3 μB on average, and gave an order to 10 of 11 that really have none. Its competing phases and elements may have used any of our builds. Put on one zero, their energies agreed within 0.13 meV per atom in nine of ten, but about one magnetic run in fifty ended in another state."}, "notes": ["The moments are spins alone, and a site's is that within a sphere whose radius is about 0.4 of its atom's shortest bond.", "In our tests on five chlorides and bromides, the gap in r²SCAN with a U was up to 1.5 eV too narrow. We have tested no fluoride, whose gap may be several eV too narrow."], "caution": "Some of these results are doubtful; see the notes after them.", "values": {"magnetic_order": "ferromagnetic", "kind_of_order_is_decided_in_this_method": false, "net_moment_μB_per_formula_unit": 3.0, "magnetisation_T": 0.22, "site_moments_μB": {"Cr": 2.42}, "list_of_orders": [{"order": "parallel spins", "energy_meV_per_magnetic_atom": 0}, {"order": "spins opposed in none of the Cr–Cr pairs at 4.83 Å and all at 6.74 Å", "energy_meV_per_magnetic_atom": 0.0}, {"order": "spins opposed in half of the Cr–Cr pairs at 4.83 Å and all at 6.74 Å", "energy_meV_per_magnetic_atom": 0.2}, {"order": "spins opposed in half of the Cr–Cr pairs at 4.83 Å and none at 6.74 Å", "energy_meV_per_magnetic_atom": 0.2}, {"order": "spins opposed in all of the Cr–Cr pairs at 4.83 Å and all at 6.74 Å", "energy_meV_per_magnetic_atom": 0.6}]}, "structure": {"cell": {"a": 6.697, "b": 6.961, "c": 6.739}, "sites": [["Li", "2a", 0, 0, 0], ["Cd", "4l", 0, 0.5, 0.2426], ["Cr", "2d", 0, 0, 0.5], ["F", "4g", 0.2822, 0, 0], ["F", "4h", 0.2861, 0, 0.5], ["F", "8n", 0, 0.1824, 0.2866]], "relaxed_in": "r²SCAN+U (U = 1 eV on Cr)", "starting_structure": "a calculated one from the Alexandria database"}, "ground_state": {"method": "r²SCAN+U", "program": "dft", "energy_above_hull_meV_per_atom": 48}, "notes_on_the_results": {"notes": ["By their coarse meshes of k-points, the list's energies can be several meV off.", "The lowest orders that were compared lie within 1 meV per magnetic atom of each other, so in this method the crystal would order only below about 10 K, if at all, unless other pairs of spins couple more strongly.", "The magnetic order is undecided, since the lowest states are too close to rank with confidence. One of them has opposed spins and no net moment, and the values are for another.", "This is the lowest state found from seven collinear starts. The list's distances and energies, per Cr, are from rougher runs with fewer k-points, on the structure relaxed from parallel spins. With the full k-points, and relaxed only where that promised a gain, the best other state lies within 0.1 meV per Cr of it. The gap depends on the order: in r²SCAN+U and on the same k-points, another state, with opposed spins and no net moment, has a gap that is 0.07 eV wider. In the rougher runs, an opposed order at +0.2 meV per Cr has a gap in r²SCAN+U that is 0.28 eV wider than parallel spins'. The list leaves out further states, from +0.6 up."]}}